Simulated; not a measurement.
{"formula": "Zr3Ni2IrAl3", "space_group": "P-62m", "property": "electric field gradients and quadrupole couplings", "method": {"name": "r²SCAN", "program": "our DFT code", "known_error": "These runs use's own PAW data, which differ from the ground state's."}, "notes": ["The gradients are for atoms at rest. Vzz is the tensor's principal value of largest size. A coupling is the size of eQVzz/h, for the isotope's tabulated quadrupole moment Q (Stone, IAEA, INDC(NDS)-0833, 2021).", "Spin–orbit coupling is left out, which can move the gradients at and beside Ir. In our tests it moved some heavy elements' by next to nothing, and Bi's in Bi₂Se₃ by over half."], "caution": "Some of these results are doubtful; see the notes after them.", "structure": {"cell": {"a": 6.817, "c": 3.686}, "sites": [["Zr", "3f", 0.4138, 0, 0], ["Ni", "2d", "1/3", "2/3", 0.5], ["Ir", "1a", 0, 0, 0], ["Al", "3g", 0.7446, 0, 0.5]], "relaxed_in": "r²SCAN", "starting_structure": "a calculated one from the Open Quantum Materials Database"}, "values": {"sites": {"Zr": {"Vzz_1e21_V_per_m2": -1.6, "asymmetry": 0.38, "isotope": "91Zr", "quadrupole_coupling_size_MHz": 6.82, "highest_NQR_line_MHz": 1.99}, "Ni": {"Vzz_1e21_V_per_m2": 5.86, "asymmetry": 0.0, "isotope": "61Ni", "quadrupole_coupling_size_MHz": 23.0, "highest_NQR_line_MHz": 11.5}, "Ir": {"Vzz_1e21_V_per_m2": 15.2, "asymmetry": 0.0, "Vzz_axis": "along c", "isotope": "191Ir", "quadrupole_coupling_size_MHz": 300, "highest_NQR_line_MHz": 150}, "Al": {"Vzz_1e21_V_per_m2": 0.21, "asymmetry": 0.87, "isotope": "27Al", "quadrupole_coupling_size_MHz": 0.762, "highest_NQR_line_MHz": 0.206}}}, "ground_state": {"method": "r²SCAN", "program": "our DFT code", "energy_above_hull_meV_per_atom": 46, "magnetic_order": "none"}, "notes_on_the_results": {"notes": ["By Löwdin's projections in our DFT code, Ir's d orbitals hold 8.16 electrons, and dxy + dx²−y² − (dxz + dyz)/2 − dz² is −0.08, with z along the axis of Vzz. These counts move charge from anions to cations, so they compare only between sites with like neighbours, and to about 0.03 electron. A positive imbalance makes Vzz more positive, but uneven p orbitals, which aren't counted, often outweigh it.", "The gradient at Ir is less sure than the known error says.", "The gradient at Ni is less sure than the known error says. In our repeats of gradients over 0.3 × 10²¹ V/m² that passed our other checks, our DFT code's and VASP's sizes differed by over a quarter at 17 of 48 sites of Ni, against 4% of the sites of most other elements.", "At Zr, Ni and Al, a coarser mesh of k-points may change the gradient by up to a quarter, or by 0.04 × 10²¹ V/m² where it is small.", "Where the asymmetry is near 1, Vzz's sign and axis say little."]}, "run_times": {"this_property": ["Our DFT code, r²SCAN single point with electric field gradients (9 atoms, 3,168 k-points): 2.4 min on 4 vCPUs (Intel Xeon).", "Our DFT code, r²SCAN single point with electric field gradients on a coarser k-mesh as a check (9 atoms, 1,700 k-points): 26 s on 4 vCPUs (Intel Xeon).", "Our DFT code, r²SCAN single point (9 atoms, 896 k-points): 25 s on 4 vCPUs (AMD EPYC).", "Together these used 13 vCPU-minutes."]}}